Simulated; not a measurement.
{"formula": "La7AuBr12", "space_group": "P-1", "property": "Bader charges", "method": {"name": "r²SCAN+rVV10, with Bader's analysis of the density", "program": "our DFT code", "known_error": "In our tests on over 100 crystals, our DFT code's and VASP's mean charges of an element differed by 0.01 e in the median, and by about 0.3 e at most, in perchlorates, where our DFT code's match a calculation with all the electrons."}, "notes": ["Sites are numbered by element in the order of the structure's list, and are given only where an element's atoms differ by 0.05 e or more.", "A Bader charge is not an oxidation state: in a salt it's usually smaller, and in an alloy it also counts how the atoms share the space.", "Our own script averages the atoms' charges, and gives any maximum of the density on a bond between two like atoms of a non-metal or metalloid to those atoms.", "The values leave out spin–orbit coupling.", "The remaining notes are on the crystal's structure and ground state.", "r²SCAN+rVV10 can choose the wrong magnetic order, or give one to a crystal that really has none."], "caution": "The crystal's structure or ground state is in some doubt; see the notes after the results.", "structure": {"cell": {"a": 9.567, "b": 9.636, "c": 9.667, "alpha": 108.08, "beta": 109.09, "gamma": 110.2}, "sites": [["La", "1a", 0, 0, 0], ["La", "2i", 0.1515, 0.4461, 0.3751], ["La", "2i", 0.3688, 0.1574, 0.4615], ["La", "2i", 0.4298, 0.3534, 0.1473], ["Au", "1h", 0.5, 0.5, 0.5], ["Br", "2i", 0.0019, 0.912, 0.6657], ["Br", "2i", 0.0913, 0.349, 0.0209], ["Br", "2i", 0.1985, 0.5719, 0.7258], ["Br", "2i", 0.275, 0.802, 0.4253], ["Br", "2i", 0.3459, 0.0075, 0.1199], ["Br", "2i", 0.4368, 0.288, 0.8154]], "relaxed_in": "r²SCAN+rVV10", "starting_structure": "a calculated one from the Alexandria database"}, "values": {"mean_charges_e": {"La": 1.64, "Au": -2.52, "Br": -0.74}, "charges_of_unlike_sites_e": {"La1": 1.24, "La2": 1.72, "La3": 1.72, "La4": 1.66}, "mean_basin_volumes_Å3": {"La": 24.1, "Au": 39.1, "Br": 39.7}}, "ground_state": {"method": "r²SCAN+rVV10", "program": "our DFT code", "energy_above_hull_meV_per_atom": 43, "magnetic_order": "antiferromagnetic"}, "notes_on_the_results": {"notes": ["The remaining notes are on the crystal's structure and ground state.", "The crystal's relaxation began in space group R-3 with 20 atoms in the primitive cell, and didn't keep that symmetry.", "The ground state's band edges weren't searched for again with spin–orbit coupling, so its gap with that may be too wide.", "In r²SCAN+rVV10, a gap as narrow as this crystal's is often half the real one, or less."]}, "run_times": {"this_property": ["Our DFT code, r²SCAN+rVV10 single point with Bader charges (40 atoms, 32 k-points, spin-polarised): 11 min on 16 vCPUs (Intel Xeon)."]}}